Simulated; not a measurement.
{"formula": "CuMnGaSe3", "space_group": "Cm", "property": "refractive index and optical absorption", "method": {"name": "r²SCAN by independent particles, moved to HSE06's gap, without excitons, local fields, phonons or spin–orbit coupling", "program": "dft", "known_error": "We have no test on magnets, and in our tests on 54 other crystals with direct gaps over 1.2 eV, it missed the refractive index measured below the gap by 3% on average."}, "notes": ["In a magnet one shift for all transitions is crude, and those within an ion's own shell, which colour many such crystals, are missing.", "The onsets share the error of HSE06's gap. In our tests on 44 magnetic insulators of 3d metals, HSE06 missed the measured gap, mostly an edge of absorption, by 0.7 eV on average, and was usually too wide.", "The remaining notes are on the crystal's structure and ground state.", "r²SCAN can choose the wrong magnetic order, or give one to a crystal that really has none."], "caution": "The crystal's structure or ground state is in some doubt; see the notes after the results.", "structure": {"cell": {"a": 13.312, "b": 3.984, "c": 5.724, "beta": 115.42}, "sites": [["Cu", "2a", 0, 0, 0], ["Mn", "2a", 0.3331, 0, 0.3249], ["Ga", "2a", 0.6611, 0, 0.6381], ["Se", "2a", 0.1585, 0, 0.8938], ["Se", "2a", 0.5013, 0, 0.2332], ["Se", "2a", 0.8334, 0, 0.5933]], "relaxed_in": "r²SCAN", "starting_structure": "a calculated one, made by putting other elements into a structure from the Materials Project or the Crystallography Open Database and relaxing it with the learned potential PET-OMat"}, "values": {"refractive_index_at_long_wavelengths": 2.72, "electronic_permittivity": 7.37, "refractive_index_at_589_nm": 3.02, "refractive_index_at_589_nm_by_polarisation": {"along b": 2.72, "nearly perpendicular to the bc plane": 3.11, "at 6° from c": 3.21}, "birefringence_at_long_wavelengths": 0.062, "birefringence_at_589_nm": 0.49, "abbe_number": null, "onset_of_direct_absorption_at_1_per_μm_eV": 1.56, "onset_above_band_gap_eV": 0.12, "onset_of_direct_absorption_at_10_per_μm_eV": 2.43, "direct_absorption_at_589_nm_per_μm": 5.6, "efficiency_of_an_ideal_solar_cell_0.5_μm_thick_by_direct_absorption_percent": 28.0}, "ground_state": {"method": "r²SCAN", "program": "dft", "energy_above_hull_meV_per_atom": 22, "magnetic_order": "antiferromagnetic"}, "notes_on_the_results": {"notes": ["Every transition is moved up by 0.71 eV, which makes the least direct gap 1.44 eV, as in HSE06. That is also its band gap.", "The transition across r²SCAN's least direct gap is weak: its Kane energy 2|p|²/m is 0.84 eV, as a mean over polarisations. The first transition at that point whose mean Kane energy is 1 eV or more lies 0.33 eV higher.", "Some polarisation reaches 1 per μm at 1.45 eV, and at 1.80 eV all of them do, a spread of 0.35 eV. The first polarisation lies along b and the last at 53° from c, 89° apart.", "Up to 8 eV, the mean ε₂, smoothed, has peaks of 7.0 at 3.7 eV and 8.3 at 6.0 eV.", "Light of 589 nm lies above the direct gap, so the index there is the real part of a complex one, which we haven't tested and which can change fast with the wavelength. The mean index doesn't rise from 656 nm to 486, where it is 3.11 and 3.09, so it has no Abbe number.", "Sunlight (AM1.5G) offers 31.5 mA/cm² above the band gap of 1.43 eV, of which a film 500 nm thick on a mirror, with no reflection at its front, absorbs 26.9. With only the radiative loss of a perfect absorber with that gap, a film's efficiency would be 28.0%.", "The remaining notes are on the crystal's structure and ground state.", "Without a U, the gap in r²SCAN of a compound with moments on an open d shell can be several times too narrow."]}, "run_times": {"this_property": ["HSE06 single point with band energies (12 atoms, 36 k-points, bands at 5 k-points, spin-polarised): 82 s on 16 vCPUs (AMD EPYC).", "r²SCAN single point with independent-particle optics, 2 runs (12 atoms, 160 k-points, spin-polarised): 61 s (1 k-point for the optics, 28 empty bands) and 22 min (62 empty bands) on 16 vCPUs (AMD EPYC).", "Together these used 6.4 vCPU-hours."]}}